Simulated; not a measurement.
{"formula": "BaZn3", "space_group": "Pmmn", "property": "orbital make-up of the electronic states", "method": {"name": "r²SCAN, with Löwdin's projections of the states", "program": "our DFT code", "known_error": "In our tests on 61 crystals, our DFT code and VASP agreed within 0.05 eV on a centre and 1 point on a share nine times in ten, but another choice of orbitals often changes a share by 10 to 60% of itself, and typically moves a centre by 0.1 eV, or by 0.3 for an early metal's d and 0.7 for a metal's p."}, "notes": ["Our DFT code projects the states on free atoms' orbitals, made orthogonal by Löwdin's method, and our own script averages over energy, so counts and shares are approximate.", "A shell's centre is the mean energy of the middle 80% of its filled states, over all its element's atoms, and its marks are the means around their 10% and 90% points. Its count includes its share of the bonds, so a formally empty shell has one too.", "In our tests against measurement (in arXiv:1505.05245 and arXiv:2007.11150), r²SCAN put the d states of Zn and Cd 1.6 to 3.2 eV too high.", "Energies are from the Fermi level, and states are counted down to −17 eV. A shell may have gaps between its marks, so its centre is a mean and needn't be a level. Weight in a distant band can pull a mark far out, and the centre too.", "Densities of states are of both spins, and are converged to about 5%, except beside narrow peaks and in dips. Those at the Fermi level are averaged over about 0.1 eV, so beside a steep edge they take in its tail.", "The empty d shell of Ba is projected on for the shares, and not for the counts.", "The d shell of Ba is wide enough to take in part of the neighbours' states, so its weight at the Fermi level can be too high.", "These states are calculated without spin–orbit coupling, which would split Ba 5p."], "caution": "Some of these results are doubtful; see the notes after them.", "structure": {"origin_choice": 2, "cell": {"a": 4.339, "b": 7.035, "c": 6.381}, "sites": [["Ba", "2a", 0.25, 0.25, 0.1009], ["Zn", "2b", 0.25, 0.75, 0.3596], ["Zn", "4e", 0.25, 0.0545, 0.5966]], "relaxed_in": "r²SCAN", "starting_structure": "a calculated one from the Open Quantum Materials Database"}, "values": {"filled_shells": {"Ba 5p": {"electrons_per_atom": 6.0, "centre_eV": -14.11, "lower_mark_eV": -14.3, "upper_mark_eV": -14.0}, "Zn 3d": {"electrons_per_atom": 10.0, "centre_eV": -7.47, "lower_mark_eV": -8.1, "upper_mark_eV": -7.0}}, "states_at_the_fermi_level_per_eV_per_atom": 0.58, "mean_states_per_eV_per_atom_in_ranges_from_the_fermi_level": {"−1.5 to 0 eV": 0.46, "−0.3 to 0 eV": 0.5, "0 to 0.3 eV": 0.63, "0 to 1.5 eV": 0.57}, "shares_at_the_fermi_level_percent": {"Ba 5d": 51, "Zn 3d": 1, "the rest": 48}, "states_at_the_fermi_level_per_eV_per_atom_of_its_element": {"Ba 5d": 1.2, "Zn 3d": 0.008}}, "ground_state": {"method": "r²SCAN", "program": "our DFT code", "energy_above_hull_meV_per_atom": 20, "magnetic_order": "none"}, "notes_on_the_results": {"notes": ["Within 1.5 eV of the Fermi level the density of states, per eV and atom and averaged over about 0.1 eV, is highest (0.64) at +0.15 eV. Within 1.5 eV of the Fermi level it is lowest (0.35) at −1.15 eV.", "The rest of the states lies in shells that aren't named, such as most elements' outer s, or in no orbital, as between the atoms. At the Fermi level it is so large that the named shells are a poor description. Most metals' empty p shells aren't projected on, so their neighbours' counts and shares take in part of that weight.", "The remaining notes are on the crystal's structure and ground state.", "Learned potentials relaxed some other structures of this formula and put them higher, and DFT didn't calculate them, so one may still be lower."]}, "run_times": {"this_property": ["Our DFT code, r²SCAN single point with density of states, 2 runs (8 atoms, 240 k-points, 1,650-point k-mesh for the density of states): 22 to 24 s each on 16 vCPUs (AMD EPYC).", "Of these, the runs added for the analysis of the shells (methods run: r²SCAN) used 6.4 vCPU-minutes.", "Of these, the runs added for the analysis of the Fermi level (methods run: r²SCAN) used 5.9 vCPU-minutes.", "A calculation may also rest on runs that weren't added for it."]}}